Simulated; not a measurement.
{"material": "amorphous SiO₂/largely crystalline HfO₂ with an oxide layer of 75% Ce and 25% Tc", "family": "dipole layers between amorphous silica and largely crystalline hafnia", "design": {"dopant": "Ce", "codopant": "Tc", "share": 25}, "added_cations_1e14_per_cm2": {"Ce": 5.44, "Tc": 1.81}, "method": "Learned potentials made this structure. NEP89 quenched the two films, and PET-MAD relaxed them, and then, with every mass set to 25 u, melted the middle of the stack at 5000 K, held it at 3200 K for 4.5 ps, cooled it to 1400 K in 9 ps and then to 100 K, and relaxed it. r²SCAN at 500 eV (PAW, Γ point, dipole correction) then relaxed it for up to 12 steps, towards 0.12 eV/Å. Atoms tagged 0 stayed where the potentials put them, and those tagged 2 moved as one body. The undoped stacks' and crystalline oxides' values were calculated beforehand in the DFT code, with the same PAW files. A threshold shift is the vacuum step of a blank, which is the same stack with a layer of HfO₂, less this stack's. In trials with Tc alone, no chain of bonds joined the silica to the hafnia in 8 of 11 cells. The shift of such a cell is that of two separate faces with the oxide between them, and not of a bonded gate stack.", "check_against_measurements": "This method missed its check: for six elements, differences between mean shifts were 0.32 V off, where 0.25 was allowed and predicting no change gives 0.44. That supports a large change's direction, and not its size. The other quantities are unchecked. No measured shift was compared for Ce. No measured shift was compared for Tc.", "limits": "There is no silicon channel, gate metal or fixed charge, and the layer was put at the interface by hand. The potentials have no explicit long-range electrostatics. PET-MAD's energies favour large dipoles more than r²SCAN's do, so it probably exaggerates differences between layers. The slab's free faces can set its gap. The melt's height is fixed by an assumed volume for each oxide, which the added thickness mostly repeats.", "note": "This is one small glass. Its step scatters from glass to glass by 0.6 to 1.2 V, depending on the layer, so only the mean of many is a prediction. A state's shares are as the DFT code divides it among the atoms, and another division would give other shares.", "zero_of_the_shifts": "The blank only adds HfO₂ to HfO₂, which should shift nothing, yet its vacuum step lies 0.26 ± 0.05 V from that of the stack with no layer, for an unknown cause. So the zero of these shifts is unsure by about that much, and those from the blank were mostly more negative than the measured ones.", "threshold_shift_of_all_cells_V": {"mean": -0.52, "standard_error": 0.061, "cells": 114, "mean_from_the_stack_with_no_layer": -0.253}, "r2SCAN": {"vacuum_step_hafnia_less_silica_eV": -1.465, "slab_gap_eV": 1.82, "highest_filled_state_shares": {"O": 0.79, "Si": 0.01, "Hf": 0.01, "Tc": 0.0, "Ce": 0.19}, "lowest_empty_state_shares": {"O": 0.05, "Si": 0.0, "Hf": 0.0, "Tc": 0.02, "Ce": 0.92}, "threshold_shift_V": 0.295, "largest_force_left_eV_per_angstrom": 0.07, "dopants": {"Ce": {"effective_coordination_number": 4.27, "oxygen_bond_angstrom": 2.167, "share_of_its_oxygens_on_Si": 0.26, "share_of_its_oxygens_on_Hf": 0.43}, "Tc": {"effective_coordination_number": 3.96, "oxygen_bond_angstrom": 1.715, "share_of_its_oxygens_on_Si": 0.0, "share_of_its_oxygens_on_Hf": 0.12}}, "Si_O_Si_bridges": 44, "oxygens_on_one_Si": 8, "O_O_bonds": 0}, "structure_from_the_learned_potentials": {"cell_angstrom": [10.5, 10.5, 30.0], "elements": "O O O O O Si Si O O O O O O O Si O O Si O O O Si Si Si Si O O Si O O O Si O Si O O O O O O O Si O O O Si O Si O O Si Si O O Si O Si O O Si Si O O O Si O Si O O Si O Si Hf Hf Hf Hf Hf O O O O Hf O O Hf O Hf Hf Hf O O O O Hf O Hf O O O O O O O O O O O O O O O Hf Hf O Hf O Hf O O O Hf O Hf O O O O Hf O Hf O Hf Hf Hf O O O O O O O O O Hf O O O Tc Ce O Ce O O Ce O Tc O O O Ce O Ce O O O O O O O Ce O", "tags": "111011110011111000011110100010110000011011011000010000010010110001100001212121212122212122111222111222212211211212212212111122111111212212212211111111111111111111111111111", "positions_angstrom": [[4.121, 4.789, 19.184], [2.228, 7.481, 10.271], [2.232, 4.812, 9.886], [6.349, 4.383, 5.611], [6.951, 9.014, 9.079], [4.449, 5.303, 12.571], [1.638, 1.453, 17.386], [5.422, 6.196, 11.658], [3.03, 7.819, 5.964], [0.044, 4.913, 8.342], [10.289, 0.414, 9.66], [6.635, 1.83, 12.364], [7.857, 10.33, 11.192], [7.786, 5.105, 11.259], [2.802, 1.151, 10.52], [4.617, 9.996, 6.132], [5.6, 1.878, 5.618], [1.66, 4.864, 8.398], [2.139, 3.711, 7.366], [1.231, 10.186, 20.949], [7.466, 7.731, 11.338], [5.277, 2.369, 11.655], [2.455, 8.781, 9.313], [7.954, 4.515, 5.876], [6.809, 6.316, 10.845], [3.749, 8.804, 8.313], [10.024, 2.492, 7.297], [2.183, 3.877, 5.745], [5.69, 2.661, 10.107], [4.959, 3.397, 7.691], [9.245, 6.444, 16.437], [10.302, 1.768, 10.492], [3.728, 3.622, 5.315], [8.817, 10.15, 6.012], [9.662, 0.844, 5.28], [1.021, 2.878, 5.15], [1.15, 9.013, 8.31], [6.504, 0.899, 15.884], [6.517, 6.467, 9.234], [2.187, 6.271, 7.803], [0.427, 5.79, 11.511], [1.929, 6.024, 10.968], [5.723, 0.973, 8.09], [9.405, 8.568, 9.814], [2.546, 10.063, 10.314], [6.803, 7.678, 8.163], [1.872, 5.429, 5.336], [10.202, 9.527, 8.794], [5.679, 7.827, 6.994], [1.392, 1.939, 10.883], [5.149, 3.364, 6.063], [10.038, 2.383, 5.669], [9.385, 9.998, 7.513], [8.171, 4.303, 7.491], [5.798, 0.552, 6.508], [3.405, 1.774, 9.14], [9.48, 3.697, 8.239], [8.848, 3.365, 5.13], [9.365, 1.86, 11.848], [4.233, 8.568, 6.798], [7.92, 8.947, 10.396], [9.572, 3.027, 9.72], [7.244, 10.468, 6.128], [8.555, 5.945, 5.359], [9.135, 7.288, 6.078], [2.94, 5.717, 12.17], [4.927, 2.205, 8.769], [8.223, 7.359, 7.437], [0.26, 7.228, 6.256], [1.817, 6.752, 6.292], [8.934, 8.699, 5.277], [8.025, 0.973, 12.326], [1.072, 1.365, 24.434], [7.96, 3.06, 19.39], [3.667, 3.116, 23.349], [2.728, 3.207, 19.515], [8.915, 6.615, 23.326], [3.968, 3.152, 21.198], [2.55, 4.864, 23.054], [9.202, 6.533, 21.208], [7.796, 4.866, 23.042], [2.657, 10.103, 19.447], [5.038, 3.12, 24.823], [7.48, 10.11, 24.859], [6.332, 1.364, 24.446], [6.482, 3.073, 20.941], [3.668, 6.617, 23.347], [5.58, 5.439, 17.476], [8.913, 10.115, 23.325], [2.224, 3.113, 24.87], [6.695, 1.402, 19.048], [1.172, 6.639, 20.694], [4.754, 3.725, 12.329], [6.332, 4.865, 24.443], [10.282, 3.115, 24.801], [1.076, 4.863, 24.436], [5.214, 3.633, 16.722], [9.265, 3.92, 14.403], [6.861, 7.003, 17.825], [5.077, 1.372, 22.864], [5.078, 8.366, 22.862], [7.481, 6.616, 24.857], [2.223, 6.616, 24.863], [2.732, 8.944, 14.879], [7.796, 8.365, 23.038], [10.324, 1.369, 22.844], [0.019, 9.451, 15.465], [9.256, 4.893, 19.116], [10.325, 8.369, 22.846], [0.318, 1.725, 16.53], [9.252, 1.395, 19.313], [6.334, 8.363, 24.441], [0.052, 8.38, 20.709], [7.48, 3.116, 24.859], [1.076, 8.366, 24.434], [6.458, 6.742, 20.672], [3.665, 10.118, 23.346], [5.036, 10.118, 24.818], [6.693, 4.738, 19.109], [2.222, 10.116, 24.867], [8.004, 6.535, 19.382], [9.192, 3.166, 21.138], [5.382, 1.328, 20.702], [3.926, 10.115, 21.194], [10.283, 6.616, 24.8], [5.036, 6.617, 24.822], [1.325, 8.595, 19.071], [5.096, 8.291, 20.788], [1.398, 4.717, 18.956], [5.349, 4.843, 20.792], [1.262, 3.138, 20.953], [0.098, 4.895, 20.693], [8.914, 3.116, 23.326], [0.1, 1.404, 20.793], [2.549, 1.368, 23.051], [10.325, 4.864, 22.848], [3.985, 1.406, 19.26], [2.552, 8.369, 23.053], [5.075, 4.87, 22.863], [1.428, 7.317, 16.764], [10.28, 10.121, 24.8], [7.796, 1.365, 23.048], [6.621, 5.735, 15.599], [8.061, 10.247, 19.409], [8.406, 0.43, 13.769], [7.493, 8.492, 15.429], [8.974, 8.333, 19.388], [7.923, 6.868, 15.396], [3.336, 4.173, 15.427], [3.758, 2.15, 15.092], [9.433, 4.704, 12.57], [2.609, 2.794, 17.403], [8.339, 10.006, 17.476], [10.062, 4.044, 16.562], [3.777, 6.043, 16.982], [1.261, 8.243, 15.295], [3.974, 6.576, 21.214], [8.487, 6.623, 13.792], [1.227, 4.547, 15.537], [4.832, 1.441, 16.756], [0.814, 7.168, 14.065], [8.681, 0.599, 15.862], [4.473, 5.478, 14.157], [3.962, 8.494, 19.131], [8.415, 3.042, 17.298], [6.402, 9.888, 20.558], [2.589, 0.14, 17.318], [3.98, 1.359, 11.635], [1.379, 1.431, 19.058], [2.496, 6.69, 18.769], [9.201, 10.164, 21.194]]}, "structure_after_r2SCAN": {"cell_angstrom": [10.5, 10.5, 30.0], "elements": "O O O O O Si Si O O O O O O O Si O O Si O O O Si Si Si Si O O Si O O O Si O Si O O O O O O O Si O O O Si O Si O O Si Si O O Si O Si O O Si Si O O O Si O Si O O Si O Si Hf Hf Hf Hf Hf O O O O Hf O O Hf O Hf Hf Hf O O O O Hf O Hf O O O O O O O O O O O O O O O Hf Hf O Hf O Hf O O O Hf O Hf O O O O Hf O Hf O Hf Hf Hf O O O O O O O O O Hf O O O Tc Ce O Ce O O Ce O Tc O O O Ce O Ce O O O O O O O Ce O", "tags": "111011110011111000011110100010110000011011011000010000010010110001100001212121212122212122111222111222212211211212212212111122111111212212212211111111111111111111111111111", "positions_angstrom": [[4.338, 4.895, 19.262], [2.25, 7.488, 10.274], [2.215, 4.813, 9.892], [6.349, 4.383, 5.611], [6.948, 9.009, 9.086], [4.449, 5.32, 12.545], [1.791, 1.568, 17.457], [5.379, 6.19, 11.571], [3.03, 7.819, 5.964], [0.044, 4.913, 8.342], [10.281, 0.415, 9.657], [6.631, 1.806, 12.377], [7.851, 10.3, 11.221], [7.762, 5.085, 11.257], [2.797, 1.162, 10.525], [4.617, 9.996, 6.132], [5.6, 1.878, 5.618], [1.66, 4.864, 8.398], [2.139, 3.711, 7.366], [1.45, 10.3, 21.022], [7.464, 7.7, 11.319], [5.28, 2.377, 11.668], [2.457, 8.79, 9.314], [7.954, 4.515, 5.876], [6.794, 6.301, 10.815], [3.749, 8.804, 8.313], [10.024, 2.492, 7.297], [2.183, 3.877, 5.745], [5.684, 2.658, 10.116], [4.959, 3.397, 7.691], [9.313, 6.495, 16.359], [10.292, 1.765, 10.49], [3.728, 3.622, 5.315], [8.817, 10.15, 6.012], [9.662, 0.844, 5.28], [1.021, 2.878, 5.15], [1.15, 9.013, 8.31], [6.686, 1.062, 15.89], [6.521, 6.45, 9.207], [2.187, 6.271, 7.803], [0.414, 5.837, 11.504], [1.924, 6.034, 10.965], [5.723, 0.973, 8.09], [9.408, 8.564, 9.814], [2.55, 10.073, 10.315], [6.803, 7.678, 8.163], [1.872, 5.429, 5.336], [10.202, 9.527, 8.794], [5.679, 7.827, 6.994], [1.38, 1.938, 10.887], [5.149, 3.364, 6.063], [10.038, 2.383, 5.669], [9.385, 9.998, 7.513], [8.171, 4.303, 7.491], [5.798, 0.552, 6.508], [3.401, 1.782, 9.145], [9.48, 3.697, 8.239], [8.848, 3.365, 5.13], [9.348, 1.845, 11.838], [4.233, 8.568, 6.798], [7.921, 8.931, 10.4], [9.568, 3.023, 9.717], [7.244, 10.468, 6.128], [8.555, 5.945, 5.359], [9.135, 7.288, 6.078], [2.919, 5.692, 12.174], [4.926, 2.205, 8.772], [8.223, 7.359, 7.437], [0.26, 7.228, 6.256], [1.817, 6.752, 6.292], [8.934, 8.699, 5.277], [8.029, 0.953, 12.342], [1.308, 1.474, 24.509], [8.166, 3.16, 19.485], [3.903, 3.224, 23.424], [2.934, 3.308, 19.589], [9.151, 6.724, 23.401], [4.185, 3.256, 21.266], [2.786, 4.973, 23.129], [9.409, 6.635, 21.269], [8.031, 4.975, 23.117], [2.862, 10.215, 19.516], [5.273, 3.228, 24.898], [7.716, 10.218, 24.934], [6.568, 1.472, 24.521], [6.699, 3.181, 21.045], [3.904, 6.726, 23.422], [5.748, 5.48, 17.588], [9.149, 10.224, 23.4], [2.46, 3.222, 24.946], [6.913, 1.521, 19.166], [1.374, 6.761, 20.768], [4.791, 3.741, 12.353], [6.568, 4.974, 24.518], [10.518, 3.224, 24.876], [1.312, 4.971, 24.511], [5.326, 3.696, 16.833], [9.34, 3.947, 14.417], [7.072, 7.03, 17.844], [5.313, 1.48, 22.939], [5.313, 8.474, 22.938], [7.717, 6.724, 24.932], [2.458, 6.724, 24.938], [2.648, 8.865, 14.95], [8.032, 8.473, 23.114], [10.56, 1.477, 22.92], [-0.008, 9.396, 15.644], [9.479, 5.004, 19.17], [10.561, 8.478, 22.921], [0.449, 1.797, 16.624], [9.463, 1.493, 19.363], [6.569, 8.471, 24.516], [0.253, 8.5, 20.771], [7.716, 3.225, 24.934], [1.312, 8.475, 24.509], [6.661, 6.87, 20.707], [3.901, 10.227, 23.421], [5.272, 10.227, 24.893], [6.911, 4.832, 19.214], [2.457, 10.224, 24.942], [8.215, 6.64, 19.426], [9.414, 3.272, 21.208], [5.583, 1.441, 20.772], [4.138, 10.233, 21.266], [10.519, 6.725, 24.876], [5.272, 6.726, 24.898], [1.53, 8.708, 19.136], [5.303, 8.405, 20.867], [1.636, 4.842, 19.073], [5.569, 4.953, 20.874], [1.481, 3.235, 21.034], [0.31, 5.004, 20.763], [9.149, 3.225, 23.401], [0.301, 1.511, 20.86], [2.785, 1.476, 23.126], [10.56, 4.972, 22.923], [4.192, 1.511, 19.319], [2.787, 8.478, 23.128], [5.311, 4.979, 22.938], [1.447, 7.224, 16.876], [10.516, 10.23, 24.875], [8.031, 1.473, 23.123], [6.659, 5.711, 15.66], [8.256, 10.359, 19.474], [8.446, 0.429, 13.784], [7.462, 8.503, 15.458], [9.18, 8.442, 19.444], [7.918, 6.888, 15.402], [3.469, 4.336, 15.508], [3.884, 2.282, 15.154], [9.413, 4.754, 12.58], [2.748, 2.914, 17.47], [8.344, 10.096, 17.533], [10.172, 4.136, 16.564], [3.969, 6.164, 17.077], [1.198, 8.161, 15.416], [4.185, 6.687, 21.282], [8.4, 6.608, 13.773], [1.353, 4.563, 15.522], [4.951, 1.532, 16.753], [0.694, 7.116, 14.182], [8.782, 0.654, 15.895], [4.526, 5.58, 14.118], [4.17, 8.61, 19.202], [8.555, 3.166, 17.372], [6.609, 9.982, 20.615], [2.756, 0.262, 17.378], [3.965, 1.387, 11.65], [1.571, 1.543, 19.133], [2.706, 6.803, 18.861], [9.418, 10.27, 21.263]]}, "run_times": ["melt and quench of 2 cells with the learned potential PET-MAD, 64 runs (171 atoms): 2,659 to 7,281 s each on 4 vCPUs (AMD EPYC, Intel Xeon).", "r²SCAN relaxation, 127 runs (171 atoms): 703 to 15,956 s each on 16 vCPUs (AMD EPYC, Intel Xeon).", "HSE06 single point, 4 runs (171 atoms): 905 to 3,491 s each on 16 vCPUs (AMD EPYC, Intel Xeon).", "r²SCAN relaxation, with no result as it passed its time limit: 21,604 s on 16 vCPUs (AMD EPYC)."]}